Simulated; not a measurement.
{"step": "H2O* → OH* + H*", "covered_by": "O*, 24 in the cell, or 17.7 a nm²", "face": "Mo₃Si(110)", "about": "Part of a network of reactions for the thermal atomic layer deposition of Mo3Si on itself. The slab was cut from the crystal at rev-vdW-DF2's lattice (a = 4.891 Å), and is 6.7 Å thick, with its lowest 44% of atoms held and Si outermost. In rev-vdW-DF2 it had the lowest surface energy of 15 endings of 5 low-index faces that aren't polar, each in its smallest cell, at chemical potentials midway between those of the film's equilibria with its two neighbouring solids. In rev-vdW-DF2's tests of this slab with Cl, CO and an adatom, a finer k-mesh than the energies' moved an energy of adsorption by up to 0.008 eV (0.5%), a wider cell (where the site was the same) by 0.005 eV (0.3%), and more held layers by 0.05 eV (3.1%), where the percentages are of those energies' mean size.", "method": "Plane-wave PAW DFT in our DFT code. rev-vdW-DF2 made the structures and vibrations, from starts that learned potentials proposed, and r²SCAN+rVV10, optB88-vdW and RPBE are single points on those structures. optB88-vdW is close kin to rev-vdW-DF2, so their agreement shows little. RPBE has no dispersion, so it binds large fragments too weakly, to the slab and to each other. A star marks what is adsorbed. Energies are electronic, with no zero-point energy unless they say so. PET-MAD ran with D3 dispersion. The slab is Mo48Si24, with its lowest 32 atoms held, in a cell of 1.35 nm² by 22.5 Å, with a dipole correction. Its k-mesh is 2×2 shifted for structures and 3×3 shifted for energies, which are extrapolated from a Gaussian smearing of 0.2 eV. Each energy had a search for lower electronic states. rev-vdW-DF2's also tested for a magnet, and the other methods have spin only where it found one. In a bond or a structure the slab's atoms are marked (s) and the layer's (l), and z is from the slab's highest atom under the layer alone. Atoms count as bonded within 1.22 times the sum of their covalent radii plus 0.1 Å, and hollows of different stacking aren't told apart. Wavenumbers are with the slab held still, so by the reduced mass the stretch of a bond to one of its atoms is too low, by up to about half where that atom is much the lighter. The layer is held still too, so the stretch of a heavy atom's bond to one of its light atoms can be several times too low. The layer's copies are spectators, and whatever the equation names is added to them. Every structure has that same count, which stay whole on the slab but are arranged anew, and its energy is taken against the layer alone, as its own search arranged it, which needn't be the lowest way. What is added can squeeze the spectators into the rest of a small cell, which can cost more than on a wide face at this coverage. Only a metal atom that is added, bare or in a complex, may bond to spectators, and not if one of its ligands is their like. Any other bond to one counts as another species, and so as another step. Whether such a layer would form, or last at a process's temperature, isn't tested here. Each reactant and product is at its lowest found, in a cell of its own with the whole layer.", "the_layer_alone_in_rev-vdW-DF2": {"copies_by_their_bonds": {"O to 2 Mo and 1 Si": 13, "O to 1 Mo and 1 Si": 5, "O to 3 Mo and 1 Si": 3, "O to 2 Si": 1, "O to 2 Mo and 2 Si": 1, "O to 1 Mo and 2 Si": 1}, "copies_under_a_slab_atom": 3, "it_rebuilds_the_face": "It moves atoms of the slab by up to about 1.4 Å."}, "search": "The learned potential PET-MAD began 18 scans and 40 guesses with the bonds half made, tried tops in 112 further arrangements of the spectators, and refined the lowest. Another search began from a low pose of H2O* that DFT had relaxed, and DFT also tried pulling that apart. DFT tried only the lowest few paths, and a lower one may exist. Moves between sites, of the spectators too, are taken to be faster than the step.", "known_errors": ["Against 15 barriers of small molecules on Ru, Rh, Ir and NiAl, derived from measurements (three are those of functionals that match molecular beams, one of them RPBE), the mean absolute error was 0.41 eV (46% of the mean size) in rev-vdW-DF2, 0.50 (55%) in r²SCAN+rVV10, 0.35 (39%) in optB88-vdW and 0.16 (18%) in RPBE. On average rev-vdW-DF2 put the 7 from the gas 0.56 eV (77%) too low, the 5 splittings on the surface 0.29 eV (31%) too low and the 3 recombinations 0.28 eV (22%) too high. In rev-vdW-DF2, 29 differences between them of over 0.2 eV (0.87 on average) were 58% off, and 86% had the right sign. So rev-vdW-DF2 missed our pass mark (0.2 eV and 25%, with differences under 50% off and 85% right in sign). RPBE met it. Trends between faces are barely tested. No measured case had a halogen, a precursor or a large ligand, or was on Mo or a silicide.", "That check is of clean faces. Among spectators only two values were checked, water's binding among O on Ru and CO's barrier to burning among O on Rh (with 0.44 of a layer, against the measured 0.5), and the mean absolute error was 0.18 eV (20% of the mean size) in rev-vdW-DF2, 0.33 (37%) in r²SCAN+rVV10, 0.18 (21%) in optB88-vdW and 0.27 (30%) in RPBE. These are too few for a pass.", "A lower arrangement may exist. A fragment that is no step's reactant has seldom had such a start.", "Of 161 random states and tops on covered faces, a search twice as long from another seed found one lower by over 0.1 eV for 29 (18%), by 1.12 eV at most, and only a higher one for 25. It found one for 1 of the 2 that had none.", "In 14 random cases with no spin in the narrower cells, VASP's r²SCAN+rVV10 gave the saddles' heights over their two ends within 0.008 eV of this program's on average (1.0% of their mean size), and 0.04 eV at worst."], "outcome": "On the lowest proposed path DFT couldn't converge this step's saddle, so the barrier is only an estimate, which may be too high or too low. The top is no stationary point: DFT relaxed it with its reacting coordinates held where PET-MAD's path was highest, and with springs on any other bond within the adsorbate that was about to part. ", "top_above_the_free_molecule_eV": {"clean": {"rev-vdW-DF2": 0.31, "r²SCAN+rVV10": 0.32, "optB88-vdW": 0.36, "RPBE": 0.77}}, "in_rev-vdW-DF2": {"apart": {"OH*": "O to 1 Si"}, "at_the_top": {"bonds_to_the_slab_Å": {"O1–Si(s)": [1.76]}, "own_bonds_Å": {"O1–H2": 0.98}, "bader_charge_e": -0.36, "bader_charges_e": {"O1": -1.23, "H2": 0.6, "H3": 0.28}, "work_function_eV": {"the_layer_alone": 5.92, "with_it": 5.33}, "to_the_nearest_spectators_Å": ["H3–O(l) 2.38", "O1–O(l) 2.48", "O1–O(l) 2.48"], "structure_Å": "O1 0.00 0.00 1.78; H2 -0.41 -0.82 2.13; H3 0.98 -0.35 1.01; Si(s) -0.86 0.84 0.50; O(l) 1.03 -2.72 0.70; O(l) 0.43 1.80 0.13; O(l) -0.48 -0.34 -0.63"}}, "notes": ["In rev-vdW-DF2 the reactant's state has a rearranged layer and slab, which by themselves lie 0.70 eV below those against which the top is taken. The path wasn't joined to it, so no energy or rate is taken from that state."], "notes_on_the_results": {"doubts": ["OH*, with the layer, moves an atom of the slab by about 1.76 Å, so it doesn't simply lie on the face as that was cut.", "The top, with the layer, moves an atom of the slab by about 1.54 Å, so it doesn't simply lie on the face as that was cut."]}, "run_times": ["a search for a fragment's layers with the learned potential PET-MAD (104 atoms): 3,660 s on 16 vCPUs (AMD EPYC).", "anneals by molecular dynamics, and relaxations with a learned potential, and not DFT (96 atoms): 106 s on one shared H100.", "relaxations with a learned potential, and not DFT (96 atoms): 4 s on one shared H100.", "rev-vdW-DF2 relaxation of a slab in our DFT code, 4 runs (96 atoms): 114 to 163 s each on 16 vCPUs (AMD EPYC, Intel Xeon).", "rev-vdW-DF2 single point on a slab in our DFT code, with a search for lower electronic states, 5 runs (96 to 99 atoms): 26 to 526 s each on 16 vCPUs (AMD EPYC, Intel Xeon).", "a search for a fragment's poses with the learned potential PET-MAD (75 atoms): 124 s on 16 vCPUs (AMD EPYC).", "a search for a step's saddles with the learned potential PET-MAD, 3 runs (75 to 99 atoms): 898 to 2,184 s each on 16 vCPUs (AMD EPYC, Intel Xeon).", "a search for a fragment's poses among spectators with the learned potential PET-MAD (99 atoms): 1,377 s on 16 vCPUs (AMD EPYC).", "rev-vdW-DF2 search for a saddle and its ends in our DFT code, with the learned potential PET-MAD choosing the steps, 3 runs (99 atoms): 454 to 3,730 s each on 16 vCPUs (Intel Xeon).", "r²SCAN+rVV10 single point on a slab in our DFT code, with a search for lower electronic states, 3 runs (96 to 99 atoms): 224 to 738 s each on 16 vCPUs (AMD EPYC, Intel Xeon).", "optB88-vdW single point on a slab in our DFT code, with a search for lower electronic states, 3 runs (96 to 99 atoms): 75 to 622 s each on 16 vCPUs (AMD EPYC, Intel Xeon).", "RPBE single point on a slab in our DFT code, with a search for lower electronic states, 3 runs (96 to 99 atoms): 62 to 114 s each on 16 vCPUs (AMD EPYC, Intel Xeon).", "rev-vdW-DF2 force constants of an adsorbate by finite differences in our DFT code (99 atoms): 421 s on 16 vCPUs (Intel Xeon)."]}